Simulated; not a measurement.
{"formula": "Er5Ni2Te2", "space_group": "Cmcm", "property": "orbital make-up of the electronic states", "method": {"name": "r²SCAN, with Löwdin's projections of the states", "program": "our DFT code", "known_error": "In our tests on 61 crystals, our DFT code and VASP agreed within 0.05 eV on a centre and 1 point on a share nine times in ten, but another choice of orbitals often changes a share by 10 to 60% of itself, and typically moves a centre by 0.1 eV, or by 0.3 for an early metal's d and 0.7 for a metal's p."}, "notes": ["Our DFT code projects the states on free atoms' orbitals, made orthogonal by Löwdin's method, and our own script averages over energy, so counts and shares are approximate.", "A shell's centre is the mean energy of the middle 80% of its filled states, over all its element's atoms, and its marks are the means around their 10% and 90% points. Its count includes its share of the bonds, so a formally empty shell has one too.", "Energies are from the Fermi level, and states are counted down to −12 eV, or −17 for Er 5d, Te 5s and Te 5p. A shell may have gaps between its marks, so its centre is a mean and needn't be a level. Weight in a distant band can pull a mark far out, and the centre too.", "Densities of states are of both spins, and are converged to about 5%, except beside narrow peaks and in dips. Those at the Fermi level are averaged over about 0.1 eV, so beside a steep edge they take in its tail.", "The rest of the states lies in shells that aren't named, such as most elements' outer s, or in no orbital, as between the atoms. Most metals' empty p shells aren't projected on, so their neighbours' counts and shares take in part of that weight.", "The d shell of Er is wide enough to take in part of the neighbours' states, so its weight in the filled states and at the Fermi level can be too high.", "These states are calculated without spin–orbit coupling, which would split Te 5p.", "The remaining notes are on the crystal's structure and ground state.", "A real form can lie above another if it is made at high pressure or temperature. DFT can also misrank two forms, as r²SCAN puts rutile above anatase, and hcp Co above bcc.", "Er is calculated as trivalent, with its 4f electrons held in the core, so their moment and levels are left out. Its PAW file is pslibrary's, regenerated with an added f projector that was set by agreement with VASP.", "The ground state's values with spin–orbit coupling are our DFT code's without it, plus the changes that VASP finds in r²SCAN, since our DFT code can't add it with our PAW files that hold 4f electrons in the core."], "caution": "The crystal's structure or ground state is in some doubt; see the notes after the results.", "structure": {"cell": {"a": 3.954, "b": 14.833, "c": 14.776}, "sites": [["Er", "4c", 0, 0.1078, 0.25], ["Er", "8f", 0, 0.2387, 0.631], ["Er", "8f", 0, 0.4617, 0.1266], ["Ni", "4c", 0, 0.3166, 0.25], ["Ni", "4c", 0, 0.9161, 0.25], ["Te", "8f", 0, 0.1175, 0.0399]], "relaxed_in": "r²SCAN", "starting_structure": "a calculated one from the Materials Project"}, "values": {"filled_shells": {"Er 5d": {"electrons_per_atom": 2.1, "centre_eV": -2.24, "lower_mark_eV": -5.8, "upper_mark_eV": -0.3}, "Ni 3d": {"electrons_per_atom": 8.8, "centre_eV": -2.22, "lower_mark_eV": -3.0, "upper_mark_eV": -1.4}, "Te 5s": {"electrons_per_atom": 1.7, "centre_eV": -12.4, "lower_mark_eV": -12.9, "upper_mark_eV": -10.6}, "Te 5p": {"electrons_per_atom": 4.5, "centre_eV": -4.08, "lower_mark_eV": -5.5, "upper_mark_eV": -2.2}}, "states_at_the_fermi_level_per_eV_per_atom": 0.78, "mean_states_per_eV_per_atom_in_ranges_from_the_fermi_level": {"−1.5 to 0 eV": 0.62, "−0.3 to 0 eV": 0.68, "0 to 0.3 eV": 0.88, "0 to 1.5 eV": 0.76}, "shares_at_the_fermi_level_percent": {"Er 5d": 71, "Ni 3d": 10, "Te 5p": 3, "the rest": 15}, "states_at_the_fermi_level_per_eV_per_atom_of_its_element": {"Er 5d": 1.01, "Ni 3d": 0.37, "Te 5s": 0.011, "Te 5p": 0.11}}, "ground_state": {"method": "r²SCAN", "program": "our DFT code", "energy_above_hull_meV_per_atom": 7, "magnetic_order_without_4f_moments": "none"}, "notes_on_the_results": {"notes": ["Within 1.5 eV of the Fermi level the density of states, per eV and atom and averaged over about 0.1 eV, is highest (1.22) at −1.45 eV. Within 1.5 eV of the Fermi level it is lowest (0.38) at −0.65 eV.", "The remaining notes are on the crystal's structure and ground state.", "The crystal lies 7 meV per atom above another structure of this formula, one built by analogy with a form of Y₅Ni₂Te₂, in space group Pnma."]}, "run_times": {"this_property": ["Our DFT code, r²SCAN single point with density of states (18 atoms, 243 k-points, 1,445-point k-mesh for the density of states): 2.4 min on 16 vCPUs (AMD EPYC)."]}}